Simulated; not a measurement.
{"step": "CH3* → CH2* + H*", "face": "RuAl(100)", "about": "Part of a network of reactions for the thermal atomic layer deposition of RuAl on itself. The slab was cut from the crystal at rev-vdW-DF2's lattice (a = 2.993 Å), and is 8.8 Å thick, with its lowest 57% of atoms held and Al outermost. In rev-vdW-DF2 it had the lowest surface energy of 8 endings of 5 low-index faces that aren't polar, each in its smallest cell, at chemical potentials midway between those of the film's equilibria with its two neighbouring solids. In rev-vdW-DF2's tests of this slab with Cl, CO and an adatom, a finer k-mesh than the energies' moved an energy of adsorption by up to 0.02 eV (0.9%), a wider cell (where the site was the same) by 0.02 eV (0.9%), and more held layers by 0.02 eV (1.2%), where the percentages are of those energies' mean size.", "method": "Plane-wave PAW DFT in our DFT code. rev-vdW-DF2 made the structures and vibrations, from starts that learned potentials proposed, and r²SCAN+rVV10, optB88-vdW and RPBE are single points on those structures. optB88-vdW is close kin to rev-vdW-DF2, so their agreement shows little, and RPBE has no dispersion, so it binds large fragments too weakly. A star marks what is adsorbed. Each fragment is alone in its cell on a clean face, where a film that grows is crowded and rough. Energies are electronic, with no zero-point energy unless they say so. The slab is Al48Ru36, with its lowest 48 atoms held, in a cell of 1.07 nm² by 25 Å, with a dipole correction. Its k-mesh is 2×2 shifted for structures and 3×3 for energies, which are extrapolated from a Gaussian smearing of 0.2 eV. Each energy had a search for lower electronic states. rev-vdW-DF2's also tested for a magnet, and the other methods have spin only where it found one. Wavenumbers are with the slab held still, so by the reduced mass the stretch of a bond to one of its atoms is too low, by up to about half where that atom is much the lighter. Reactants and products are each at their lowest found, and apart, from runs that aren't among those timed here. Atoms count as bonded within 1.22 times the sum of their covalent radii plus 0.1 Å, and hollows of different stacking aren't told apart.", "search": "The learned potential PET-MAD began 18 scans and 40 guesses with the bonds half made, and refined the lowest, which it also tried at 24 other places. Another learned potential climbed from 32 copies of the lowest tops. DFT tried 1 of the lowest paths, and a lower one may exist. Moves between sites and conformers are taken to be faster than the step. One calculator jumped between all these structures, which is the likely cause of any warning on its trajectory's energy.", "known_errors": ["Against 15 barriers of small molecules on Ru, Rh, Ir and NiAl, derived from measurements (three are those of functionals that match molecular beams, one of them RPBE), the mean absolute error was 0.41 eV (46% of the mean size) in rev-vdW-DF2, 0.50 (55%) in r²SCAN+rVV10, 0.35 (39%) in optB88-vdW and 0.16 (18%) in RPBE. On average rev-vdW-DF2 put the 7 from the gas 0.56 eV (77%) too low, the 5 splittings on the surface 0.29 eV (31%) too low and the 3 recombinations 0.28 eV (22%) too high. In rev-vdW-DF2, 29 differences between them of over 0.2 eV (0.87 on average) were 58% off, and 86% had the right sign. So rev-vdW-DF2 missed our pass mark (0.2 eV and 25%, with differences under 50% off and 85% right in sign). RPBE met it. Trends between faces are barely tested. No measured case had a halogen, a precursor or a large ligand, or was on Mo or a silicide.", "A random 162 steps were searched again on PET-MAD alone, about three times as hard and from another seed. In rev-vdW-DF2 its top was over 0.1 eV lower (about 14% of a typical barrier) in 24, and that much higher in 11. Only 10 of the lower ones were converged saddles that lead to the products, and those were at most 0.5 eV lower.", "As a test of the program alone, VASP made r²SCAN+rVV10 single points on the same structures for 1099 steps of smaller fragments without spin. Its barriers differed from our DFT code's by a mean 0.004 eV (0.6% of their mean size), and by at most 0.03."], "outcome": "The top is a saddle that was converged on DFT's forces, with a negative curvature along its mode. DFT relaxations from its two sides gave the structures before and after it. Those could stop at 0.05 eV/Å, so either may be a shelf and no true minimum.", "top_above_the_reactants_eV": {"rev-vdW-DF2": 1.94, "r²SCAN+rVV10": 2.0, "optB88-vdW": 2.04, "RPBE": 2.09, "range": "0.15 eV, 7% of their mean size (0.10 eV without RPBE)"}, "reaction_energy_eV": {"rev-vdW-DF2": 0.78, "r²SCAN+rVV10": 1.02, "optB88-vdW": 0.7, "RPBE": 0.83, "range": "0.32 eV, 38% of their mean size (0.32 eV without RPBE)", "signs": "agree"}, "rates": {"about": "By transition-state theory, at kT/h over the highest in free energy of the top and the two sides, with no tunnelling, diffusion or count of equivalent paths. Where two fragments meet, a constant is per site, and is to be multiplied by both coverages. The adsorbate's atoms vibrate harmonically on a rigid slab, with imaginary modes and those under 50 cm⁻¹ raised to that, which understates the entropy of what is loosely bound.", "°C": [200, 300, 400], "forward": {"rev-vdW-DF2_zero_point_change_to_the_top_eV": -0.17, "rev-vdW-DF2_prefactor_over_the_top_at_300_°C_per_s": "6.7e+11", "log10_rate_constant_per_s": {"rev-vdW-DF2": [-7.1, -3.8, -1.4], "r²SCAN+rVV10": [-7.7, -4.3, -1.8], "optB88-vdW": [-8.2, -4.7, -2.2], "RPBE": [-8.6, -5.1, -2.5], "range": [1.5, 1.3, 1.1], "range_without_RPBE": [1.1, 0.9, 0.8]}}, "backward": {"rev-vdW-DF2_zero_point_change_to_the_top_eV": -0.05, "rev-vdW-DF2_prefactor_over_the_top_at_300_°C_per_s": "9.1e+12", "log10_rate_constant_per_s": {"rev-vdW-DF2": [1.0, 3.2, 4.6], "r²SCAN+rVV10": [3.0, 4.8, 6.0], "optB88-vdW": [-0.8, 1.6, 3.3], "RPBE": [0.1, 2.3, 4.0], "range": [3.8, 3.2, 2.7], "range_without_RPBE": [3.8, 3.2, 2.7]}}}, "in_rev-vdW-DF2": {"apart": {"CH3*": "C to 1 Al", "CH2*": "C to 2 Al", "H*": "H to 1 Al"}, "along_the_path": {"before": {"eV_against_the_top_on_the_structures_mesh": -1.93, "parting_C1–H3_Å": 1.1, "bonded": "C to 1 Al"}, "top": {"eV_against_the_top_on_the_structures_mesh": 0.0, "parting_C1–H3_Å": 1.45, "bonded": "C to 2 Al; H to 2 Al and 1 Ru"}, "after": {"eV_against_the_top_on_the_structures_mesh": -0.97, "parting_C1–H3_Å": 2.36, "bonded": "C to 2 Al; H to 1 Ru"}}, "at_the_top": {"bonds_to_the_slab_Å": {"C1–Al(s)": [2.04, 2.27], "H3–Al(s)": [1.82, 2.02], "H3–Ru(s)": [1.98]}, "own_bonds_Å": {"C1–H2": 1.1, "C1–H4": 1.11}, "bader_charge_e": -1.24, "bader_charges_e": {"C1": -1.09, "H2": -0.01, "H3": -0.13, "H4": -0.0}, "work_function_eV": {"clean": 3.36, "with_it": 3.6}, "d_band_centre_of_the_bonded_atoms_when_clean_eV": -1.24, "largest_move_of_a_slab_atom_Å": 0.23, "wavenumbers_cm-1": "1394i 190 248 458 529 635 708 864 1217 1338 2871 2954", "structure_Å": "C1 0.00 0.00 1.75; H2 -0.47 -0.65 2.51; H3 -0.28 -0.92 0.66; H4 0.78 0.62 2.23; Al(s) -0.99 0.92 0.22; Al(s) 1.44 -0.70 0.14; Ru(s) -0.64 -1.19 -1.27"}}, "run_times": ["a search for a fragment's poses with the learned potential PET-MAD (88 atoms): 96 s on 16 vCPUs (Intel Xeon).", "a search for a step's saddles with the learned potential PET-MAD (88 atoms): 902 s on 16 vCPUs (AMD EPYC).", "rev-vdW-DF2 search for a saddle and its ends in our DFT code, with the learned potential PET-MAD choosing the steps (88 atoms): 390 s on 16 vCPUs (AMD EPYC).", "rev-vdW-DF2 relaxation of a slab in our DFT code (84 atoms): 28 s on 16 vCPUs (AMD EPYC).", "rev-vdW-DF2 single point on a slab in our DFT code, with a search for lower electronic states, 3 runs (84 to 88 atoms): 19 to 329 s each on 16 vCPUs (AMD EPYC).", "r²SCAN+rVV10 single point on a slab in our DFT code, with a search for lower electronic states, 2 runs (84 to 88 atoms): 89 to 150 s each on 16 vCPUs (AMD EPYC).", "optB88-vdW single point on a slab in our DFT code, with a search for lower electronic states, 2 runs (84 to 88 atoms): 42 to 63 s each on 16 vCPUs (AMD EPYC).", "RPBE single point on a slab in our DFT code, with a search for lower electronic states, 2 runs (84 to 88 atoms): 21 to 48 s each on 16 vCPUs (AMD EPYC).", "searches for saddles and their ends with a learned potential, and not DFT (88 atoms): 15 s on one shared H100.", "rev-vdW-DF2 force constants of an adsorbate by finite differences in our DFT code (88 atoms): 436 s on 16 vCPUs (AMD EPYC)."]}